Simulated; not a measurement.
{"formula": "Al2O3", "space_group": "C2/c", "property": "orbital make-up of the electronic states", "method": {"name": "r²SCAN, with Löwdin's projections of the states", "program": "our DFT code", "known_error": "In our tests on 61 crystals, our DFT code and VASP agreed within 0.05 eV on a centre and 1 point on a share nine times in ten, but another choice of orbitals often changes a share by 10 to 60% of itself, and typically moves a centre by 0.1 eV, or by 0.3 for an early metal's d and 0.7 for a metal's p."}, "notes": ["Our DFT code projects the states on free atoms' orbitals, made orthogonal by Löwdin's method, and our own script averages over energy, so counts and shares are approximate.", "A shell's centre is the mean energy of the middle 80% of its filled states, over all its element's atoms, and its marks are the means around their 10% and 90% points. Its count includes its share of the bonds, so a formally empty shell has one too.", "What a shell has below the lowest energy that is counted, as in the 2s bands of N, O and F, is left out, so its count can be short.", "Energies are from the valence-band top, and states are counted down to −12 eV. A shell may have gaps between its marks, so its centre is a mean and needn't be a level. Weight in a distant band can pull a mark far out, and the centre too.", "The shares of the highest filled and the lowest empty state are means over any states that are degenerate with them. Those within 0.3 eV can differ, since a flatter band nearby can outweigh that state.", "The remaining notes are on the crystal's structure and ground state.", "The gap in r²SCAN is typically 20 to 30% too narrow, by our tests."], "caution": "Some of these results are doubtful; see the notes after them.", "structure": {"cell": {"a": 7.93, "b": 7.917, "c": 12.293, "beta": 107.69}, "sites": [["Al", "4a", 0, 0, 0], ["Al", "4e", 0, 0.1242, 0.25], ["Al", "8f", 0.0892, 0.2595, 0.6599], ["Al", "8f", 0.1652, 0.4864, 0.3421], ["Al", "8f", 0.1725, 0.3646, 0.0825], ["O", "8f", 0.0047, 0.238, 0.9951], ["O", "8f", 0.0791, 0.4983, 0.6695], ["O", "8f", 0.0909, 0.0128, 0.6637], ["O", "8f", 0.1505, 0.2659, 0.8251], ["O", "8f", 0.1733, 0.2571, 0.3239], ["O", "8f", 0.2405, 0.0085, 0.0042]], "relaxed_in": "r²SCAN", "starting_structure": "a calculated one from the Alexandria database"}, "values": {"filled_shells": {"Al 3p": {"electrons_per_atom": 0.7, "centre_eV": -4.48, "lower_mark_eV": -6.5, "upper_mark_eV": -2.4}, "O 2p": {"electrons_per_atom": 5.2, "centre_eV": -3.37, "lower_mark_eV": -6.3, "upper_mark_eV": -1.1}}, "shares_within_0.3_eV_of_the_valence_band_top_percent": {"O 2p": 98, "Al 3p": 1, "the rest": 2}, "shares_within_0.3_eV_of_the_conduction_band_bottom_percent": {"Al 3p": 7, "O 2p": 3, "the rest": 90}, "shares_of_the_highest_filled_state_percent": {"O 2p": 99, "the rest": 1}, "shares_of_the_lowest_empty_state_percent": {"Al 3p": 2, "O 2p": 1, "the rest": 97}}, "ground_state": {"method": "r²SCAN", "program": "our DFT code", "energy_above_hull_meV_per_atom": 44, "magnetic_order": "none"}, "notes_on_the_results": {"notes": ["The rest of the states lies in shells that aren't named, such as most elements' outer s, or in no orbital, as between the atoms. At the conduction-band bottom it is so large that the named shells are a poor description.", "The remaining notes are on the crystal's structure and ground state.", "The crystal lies 44 meV per atom above another structure of this formula, a measured one (COD 2300448) in space group R-3c."]}, "run_times": {"this_property": ["Our DFT code, r²SCAN single point with density of states (40 atoms, 75 k-points, 500-point k-mesh for the density of states): 50 s on 16 vCPUs (AMD EPYC)."]}}